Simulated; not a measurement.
{"formula": "Na2SrThTe4", "space_group": "P2/m", "property": "spin–orbit splittings at the band edges", "method": {"name": "r²SCAN with spin–orbit coupling", "program": "dft", "known_error": "In our tests on 11 semiconductors with no atom heavier than tellurium, r²SCAN's split-off energies were typically 5% under the measured ones (in Carrier and Wei, arXiv:cond-mat/0403409), while its gaps are usually too narrow, and its spin splittings have had only one test against measurement (Sakano et al., arXiv:1205.3005)."}, "notes": ["The bands, and so the gap, were made self-consistent with spin–orbit coupling, with no atom moved.", "The crystal has an inversion, which with time reversal keeps every level twofold, so no band's spins are split.", "The remaining notes are on the crystal's structure and ground state.", "The gap in r²SCAN+rVV10 is typically 20 to 30% too narrow, by our tests.", "With spin–orbit coupling a gap in r²SCAN+rVV10 is usually too narrow, so it needn't be nearer the real one than the gap without."], "values": {"r²SCAN_gap_without_the_coupling_eV": 1.67, "r²SCAN_gap_with_the_coupling_eV": 1.44, "valence_top_at": "Γ", "conduction_bottom_at": "Γ", "valence_spin_splitting_meV": 0, "valence_spin_splitting_coefficient_α_eV_Å": 0, "conduction_spin_splitting_meV": 0, "conduction_spin_splitting_coefficient_α_eV_Å": 0}, "structure": {"cell": {"a": 7.841, "b": 4.602, "c": 7.985, "beta": 109.32}, "sites": [["Na", "1a", 0, 0, 0], ["Na", "1f", 0, 0.5, 0.5], ["Sr", "1e", 0.5, 0.5, 0], ["Th", "1g", 0.5, 0, 0.5], ["Te", "2m", 0.2543, 0, 0.7361], ["Te", "2n", 0.2569, 0.5, 0.2652]], "relaxed_in": "r²SCAN+rVV10", "starting_structure": "a calculated one from the Alexandria database"}, "ground_state": {"method": "r²SCAN+rVV10", "program": "dft", "energy_above_hull_meV_per_atom": 21, "magnetic_order": "none"}, "notes_on_the_results": {"notes": ["Without the coupling, neither edge is a threefold level that lies clear of the other bands, so no split-off energy is given."]}, "run_times": {"this_property": ["r²SCAN single point, 2 runs (8 atoms): 6 s (32 k-points) and 10 s (128 k-points) on 4 vCPUs.", "r²SCAN single point with band energies, 2 runs (8 atoms, 32 k-points): 8 s (bands at 25 k-points) and 11 s (bands at 100 k-points) on 4 vCPUs (AMD EPYC).", "r²SCAN+SOC single point with band energies (8 atoms, 32 k-points, with a search for the band edges over many further k-points): 9 s on 16 vCPUs (Intel Xeon).", "Together these used 4.7 vCPU-minutes."]}}